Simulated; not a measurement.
{"material": "amorphous Zr₉₃Ta₇ oxide", "family": "optical oxide films and glasses", "design": {"base": "Zr", "second": "Ta", "second_percent": 7, "third": null, "third_percent": 0, "fourth": null, "fourth_percent": 0}, "nominal_atomic_percent": {"O": 67.05, "Ta": 2.31, "Zr": 30.64}, "method": "One cell of this glass, which learned potentials quenched from the melt and DFT then relaxed. One cell's values scatter about the glass's. Springs kept the hot anions from pairing. So fast a quench leaves more disorder than a real glass has, and the composition may really crystallise or unmix. VASP then calculated the cells in r²SCAN+rVV10 at one k-point, without spin. A cell counts as relaxed if no force is over 0.15 eV/Å. A learned potential proposes how the ions follow a strain or a field, and directions in which it slides are pinned. That can leave one cell's modulus a fifth too high. The moduli are Voigt's averages, an upper bound. Neighbours are counted within 1.32 times the cation's usual distance to its three nearest anions, and their means are over the cations. The mean bond length averages each kind of bond's median. The formation energy is from the elements' crystals and molecules, whose runs had their own cutoff and k-meshes, with no correction. The electrons' responses are plain r²SCAN's. The spectrum is of independent electrons on a finer mesh, with the empty bands raised by HSE06's shift. Tauc's line is fitted where α is 30,000 to 200,000 per cm, and no gap is given where it ends well below the cells' lowest transitions. The index is at 633 nm, from ε∞ in a finite field, with that spectrum's dispersion.", "check_against_measurements": {"summary": "Against measurements on dense films and bulk glasses of oxides and oxynitrides, this method's mean error, and its root-mean-square error in a change, were: density 1% low and 5% (45 cases); Young's modulus 18% low and 21% (29 cases); index 1% high and 3% (34 cases); dielectric constant κ 3% low and 37% (76 cases); Tauc gap 13% low and 23% (31 cases, and 1 with no value). Over amorphous materials of all sorts, they were 1% high and 2% for 50 bond lengths, and 1% high and 13% for 53 coordination numbers. No formation energy or thermal conductivity was compared.", "properties": {"density": {"bar": "met", "least_change_taken_as_resolved": "12%"}, "Young's modulus": {"bar": "missed, with an error in a change of 21% (23% among films), against a bar of 11% and 64% for predicting no change", "least_change_taken_as_resolved": "26%"}, "refractive index": {"bar": "missed, with an error in a change of 4.1% among films, against a bar of 3.5% and 19% for predicting no change", "least_change_taken_as_resolved": "7%"}, "dielectric constant κ": {"bar": "missed, with an error in a change of 37% (45% among films), against a bar of 15% and 90% for predicting no change", "least_change_taken_as_resolved": "57%"}, "Tauc gap": {"bar": "missed, with an error in a change of 23%, against a bar of 9% and 39% for predicting no change", "least_change_taken_as_resolved": "26%"}, "mean bond length": {"bar": "missed, with an error in a change of 2.7% among films, against a bar of 2% and 22% for predicting no change", "least_change_taken_as_resolved": "4%"}, "mean coordination number": {"bar": "missed, with an error in a change of 13% (15% among films), against a bar of 10% and 69% for predicting no change", "least_change_taken_as_resolved": "17%"}}}, "known_limit": "In the comparison with measurements, five of nine films with much La or Zr had a calculated κ of 1.6 to 1.8 times the measured one, though two of LaLuO₃ had a third too little. So a rise in κ that comes from adding either may not be real.", "atoms_in_the_cell": {"O": 65, "Ta": 2, "Zr": 30}, "density_g_per_cm3": 5.631, "youngs_modulus_gpa": 113.45, "mean_coordination": 6.469, "mean_bond_length_angstrom": 2.129, "formation_energy_ev_per_atom": -3.596, "static_dielectric_constant": 24.376, "refractive_index": 2.179, "tauc_gap_ev": 5.041, "bulk_modulus_gpa": 103.34, "shear_modulus_gpa": 43.071, "electronic_dielectric_constant": 4.582, "hse06_gap_between_levels_at_gamma_ev": 5.049, "failures": [], "structure_from_the_learned_potential": {"cubic_cell_side_angstrom": 10.712, "positions_angstrom": {"O": [[9.007, 6.205, 4.112], [9.262, 0.501, 4.896], [1.675, 5.712, 6.385], [2.818, 6.318, 9.749], [4.952, 3.068, 6.456], [6.551, 3.127, 3.286], [9.22, 9.646, 0.211], [2.636, 3.437, 9.207], [7.85, 2.756, 8.162], [6.859, 0.372, 3.342], [5.859, 8.537, 4.97], [8.624, 4.577, 2.042], [4.539, 5.839, 7.01], [8.624, 8.511, 5.991], [2.835, 8.274, 7.728], [0.467, 7.407, 4.884], [9.56, 0.874, 1.911], [7.871, 4.497, 10.201], [3.424, 7.554, 5.002], [3.481, 9.479, 3.272], [3.105, 0.165, 7.546], [0.659, 9.761, 7.73], [5.561, 0.93, 8.712], [7.627, 5.771, 7.984], [6.908, 5.444, 5.694], [0.883, 8.633, 10.113], [6.485, 6.069, 3.28], [3.307, 1.098, 9.913], [9.783, 5.007, 6.198], [4.241, 0.427, 5.04], [4.604, 0.331, 1.594], [1.913, 4.075, 4.257], [8.411, 8.905, 2.839], [2.821, 7.604, 1.798], [7.88, 6.939, 0.834], [7.927, 8.269, 9.054], [10.207, 6.281, 0.1], [2.081, 4.542, 0.847], [5.664, 8.417, 1.776], [10.522, 1.706, 7.024], [4.136, 2.924, 0.833], [4.199, 4.951, 4.299], [10.127, 7.301, 7.961], [0.551, 5.927, 2.628], [8.574, 10.685, 8.24], [0.277, 8.194, 1.917], [6.543, 10.285, 10.62], [7.449, 2.9, 5.65], [4.435, 5.289, 1.575], [5.242, 3.481, 9.102], [4.104, 2.365, 3.559], [9.812, 3.392, 4.023], [2.331, 10.139, 0.913], [1.489, 1.413, 4.604], [0.756, 0.619, 10.067], [0.944, 10.296, 3.083], [4.009, 8.868, 10.101], [2.428, 2.591, 6.731], [1.826, 2.088, 2.033], [1.899, 9.497, 5.499], [5.366, 8.759, 7.599], [6.86, 0.301, 6.133], [10.371, 3.039, 0.12], [5.472, 6.225, 10.029], [7.315, 1.91, 0.743]], "Ta": [[8.625, 3.332, 0.657], [3.986, 9.194, 1.33]], "Zr": [[8.63, 6.557, 6.379], [3.968, 4.638, 10.33], [6.699, 9.98, 8.579], [10.406, 1.506, 3.673], [1.147, 7.753, 6.759], [2.325, 9.972, 9.353], [8.522, 6.394, 9.69], [5.279, 6.536, 4.905], [3.105, 4.373, 5.953], [5.345, 1.449, 0.039], [1.414, 6.547, 0.63], [7.843, 4.33, 4.071], [7.773, 10.458, 1.553], [2.933, 0.736, 3.253], [0.286, 10.134, 1.1], [1.392, 0.73, 6.474], [6.001, 6.539, 1.41], [0.285, 5.222, 4.608], [9.824, 9.215, 8.969], [9.385, 6.93, 2.256], [8.587, 1.499, 6.803], [1.724, 8.377, 3.562], [1.663, 2.428, 0.007], [3.873, 2.103, 8.083], [5.891, 1.774, 4.632], [3.272, 3.93, 2.627], [4.04, 9.338, 5.911], [4.371, 7.216, 8.585], [6.581, 4.012, 7.454], [7.639, 9.628, 4.712]]}}, "structure_relaxed_by_dft": {"cubic_cell_side_angstrom": 10.687, "positions_angstrom": {"O": [[8.994, 6.193, 4.112], [9.262, 0.518, 4.895], [1.656, 5.69, 6.379], [2.816, 6.298, 9.716], [4.942, 3.055, 6.439], [6.525, 3.129, 3.267], [9.184, 9.611, 0.224], [2.615, 3.432, 9.164], [7.849, 2.772, 8.168], [6.849, 0.377, 3.361], [5.865, 8.513, 4.953], [8.603, 4.575, 2.035], [4.542, 5.811, 6.99], [8.656, 8.52, 5.994], [2.831, 8.247, 7.712], [0.452, 7.386, 4.896], [9.523, 0.88, 1.9], [7.813, 4.527, 10.194], [3.416, 7.514, 4.979], [3.47, 9.442, 3.272], [3.103, 0.154, 7.523], [0.661, 9.725, 7.708], [5.537, 0.938, 8.677], [7.578, 5.784, 7.962], [6.893, 5.424, 5.677], [0.881, 8.6, 10.091], [6.492, 6.056, 3.264], [3.288, 1.098, 9.89], [9.729, 4.98, 6.198], [4.231, 0.42, 5.026], [4.607, 0.321, 1.603], [1.903, 4.05, 4.256], [8.393, 8.879, 2.841], [2.827, 7.578, 1.788], [7.876, 6.969, 0.813], [7.892, 8.282, 9.009], [10.179, 6.239, 0.117], [2.064, 4.531, 0.844], [5.665, 8.374, 1.778], [10.531, 1.721, 7.043], [4.076, 2.902, 0.839], [4.195, 4.936, 4.274], [10.082, 7.266, 7.973], [0.587, 5.939, 2.646], [8.586, 0.013, 8.242], [0.276, 8.176, 1.9], [6.518, 10.275, 10.571], [7.437, 2.89, 5.641], [4.435, 5.263, 1.57], [5.225, 3.464, 9.093], [4.088, 2.36, 3.552], [9.801, 3.395, 4.016], [2.334, 10.121, 0.921], [1.5, 1.405, 4.584], [0.737, 0.594, 10.037], [0.932, 10.256, 3.085], [4.003, 8.841, 10.077], [2.425, 2.573, 6.69], [1.758, 2.065, 2.032], [1.894, 9.454, 5.486], [5.348, 8.736, 7.564], [6.865, 0.275, 6.187], [10.327, 3.034, 0.076], [5.464, 6.197, 10.0], [7.276, 1.918, 0.739]], "Ta": [[8.587, 3.331, 0.64], [3.991, 9.159, 1.333]], "Zr": [[8.606, 6.554, 6.359], [3.949, 4.618, 10.307], [6.691, 9.984, 8.491], [10.407, 1.516, 3.64], [1.132, 7.735, 6.764], [2.321, 9.936, 9.333], [8.513, 6.404, 9.647], [5.281, 6.511, 4.882], [3.094, 4.36, 5.94], [5.314, 1.444, 0.021], [1.404, 6.54, 0.619], [7.832, 4.318, 4.065], [7.731, 10.426, 1.539], [2.931, 0.727, 3.221], [0.285, 10.118, 1.102], [1.389, 0.707, 6.446], [6.015, 6.495, 1.389], [0.284, 5.203, 4.613], [9.794, 9.215, 8.957], [9.36, 6.926, 2.252], [8.605, 1.526, 6.802], [1.71, 8.33, 3.557], [1.635, 2.432, 10.686], [3.855, 2.093, 8.052], [5.865, 1.779, 4.62], [3.255, 3.931, 2.623], [4.035, 9.302, 5.884], [4.372, 7.191, 8.563], [6.565, 4.014, 7.448], [7.644, 9.614, 4.716]]}}, "run_times": ["melt and quench on the learned potential PET-MAD-S 1.6 (with VASP's single points, to correct its pressure), 6 runs (97 to 101 atoms): 5,037 to 8,434 s each on 4 vCPUs (AMD EPYC).", "r²SCAN+rVV10 relaxation in VASP, 6 runs (97 to 101 atoms): 297 to 1,126 s each on 16 vCPUs (AMD EPYC, Intel Xeon).", "r²SCAN response to a field in VASP, 4 runs (97 to 100 atoms): 1,077 to 2,203 s each on 16 vCPUs (AMD EPYC, Intel Xeon).", "r²SCAN+rVV10 force constants in VASP, 4 runs (97 to 100 atoms): 565 to 849 s each on 16 vCPUs (AMD EPYC).", "r²SCAN+rVV10 elastic constants in VASP, 6 runs (97 to 101 atoms): 706 to 1,399 s each on 16 vCPUs (AMD EPYC, Intel Xeon).", "HSE06 levels in VASP, 4 runs (97 to 100 atoms): 235 to 419 s each on 16 vCPUs (AMD EPYC).", "r²SCAN optical spectrum in VASP, 4 runs (97 to 100 atoms): 890 to 1,074 s each on 16 vCPUs (AMD EPYC, Intel Xeon)."]}